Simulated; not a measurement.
{"formula": "Y5Tc2O12", "space_group": "C2/m", "property": "refractive index and optical absorption", "method": {"name": "r²SCAN by independent particles, moved to HSE06's gap, without excitons, local fields, phonons or spin–orbit coupling", "program": "dft", "known_error": "We have no test on magnets, and in our tests on 54 other crystals with direct gaps over 1.2 eV, it missed the refractive index measured below the gap by 3% on average."}, "notes": ["The onsets share the error of HSE06's gap. In our one test on a magnet of a 4d or 5d metal HSE06's gap was about 2 eV wider than the measured one, and in 44 magnetic insulators of 3d metals it missed by 0.7 eV on average.", "The remaining notes are on the crystal's structure and ground state.", "r²SCAN can choose the wrong magnetic order, or give one to a crystal that really has none."], "caution": "Some of these results are doubtful; see the notes after them.", "structure": {"cell": {"a": 12.355, "b": 5.666, "c": 7.435, "beta": 107.78}, "sites": [["Y", "2a", 0, 0, 0], ["Y", "4i", 0.304, 0, 0.1417], ["Y", "4i", 0.3133, 0, 0.6728], ["Tc", "4h", 0, 0.2212, 0.5], ["O", "4i", 0.0004, 0, 0.2984], ["O", "4i", 0.4989, 0, 0.3227], ["O", "8j", 0.1539, 0.2516, 0.0744], ["O", "8j", 0.164, 0.2521, 0.583]], "relaxed_in": "r²SCAN", "starting_structure": "a calculated one from the Open Quantum Materials Database"}, "values": {"refractive_index_at_long_wavelengths": 2.49, "electronic_permittivity": 6.21, "refractive_index_at_589_nm": 2.06, "refractive_index_at_589_nm_by_polarisation": {"at 4° from b": 1.84, "at 21° from c": 2.09, "at 39° from a": 2.23}, "birefringence_at_long_wavelengths": 0.812, "birefringence_at_589_nm": 0.394, "abbe_number": null, "onset_of_direct_absorption_at_1_per_μm_eV": 1.32, "onset_above_band_gap_eV": 0.11, "onset_of_direct_absorption_at_10_per_μm_eV": 1.32, "direct_absorption_at_589_nm_per_μm": 0, "efficiency_of_an_ideal_solar_cell_0.5_μm_thick_by_direct_absorption_percent": 16.0}, "ground_state": {"method": "r²SCAN", "program": "dft", "energy_above_hull_meV_per_atom": 0, "magnetic_order": "antiferromagnetic"}, "notes_on_the_results": {"notes": ["Every transition is moved up by 1.11 eV, which makes the least direct gap 1.32 eV, as in HSE06. The band gap in HSE06 is 1.21 eV, and without phonons nothing is absorbed between the two.", "The transition across r²SCAN's least direct gap is weak: its Kane energy 2|p|²/m is 0.02 eV, as a mean over polarisations. The first transition at that point whose mean Kane energy is 1 eV or more lies 3.04 eV higher. But absorption is strong just above that gap, so the transition across the least direct gap doesn't describe the edge.", "Some polarisation reaches 1 per μm at 1.32 eV, and at 1.40 eV all of them do, a spread of 0.08 eV. The first polarisation lies at 24° from b and the last nearly perpendicular to the ab plane, 85° apart.", "Up to 8 eV, the mean ε₂, smoothed by 0.1 eV, has 5 peaks, of which the lowest in energy and the most prominent are 9.4 at 1.4 eV, 1.9 at 3.0 eV, 1.4 at 3.5 eV and 6.1 at 4.5 eV.", "The mean index rises by 0.4096 from 656 to 486 nm, for an Abbe number of 2.6, which doesn't count, since the crystal absorbs at or near those wavelengths.", "Sunlight (AM1.5G) offers 39.4 mA/cm² above the band gap of 1.21 eV, of which a film 500 nm thick on a mirror, with no reflection at its front, absorbs 19.3 by direct transitions. With only the radiative loss of a perfect absorber with that gap, a film's efficiency would be 16.0%. That is as uncertain as the absorption near the edge.", "The shift exceeds the gap that it corrects, so the strength of the absorption near the edge is uncertain. Where that absorption is strong, the index is uncertain too, even at long wavelengths. In a magnet one shift for all transitions is crude, and those within an ion's own shell, which colour many such crystals, are missing.", "HSE06 can hold up moments and open a false gap in a compound of a 4d or 5d metal that is really a metal, as many ruthenates and molybdates are.", "The remaining notes are on the crystal's structure and ground state.", "Without a U, the gap in r²SCAN of a compound with moments on an open d shell can be several times too narrow."]}, "run_times": {"this_property": ["HSE06 single point with band energies, 2 runs (38 atoms, 18 k-points, bands at 6 k-points, spin-polarised): 87 s to 1.8 min each on 32 vCPUs.", "PBEsol+U single point, 4 runs (38 atoms, 8 k-points, spin-polarised): 38 to 72 s each on 4 vCPUs (Intel Xeon), summing to 3.8 min.", "PBEsol+U search for the lowest filling of the orbitals (38 atoms, 8 k-points, spin-polarised, light settings): 16 min on 4 vCPUs (Intel Xeon).", "r²SCAN single point with independent-particle optics (38 atoms, 90 k-points, 336 bands, k·p interpolation between the k-points, spin-polarised): 2.2 min on 16 vCPUs (AMD EPYC).", "r²SCAN single point with independent-particle optics (38 atoms, 90 k-points, 1 k-point for the optics, 114 empty bands, spin-polarised): 2.2 min on 16 vCPUs (Intel Xeon).", "Together these used 4.2 vCPU-hours."]}}